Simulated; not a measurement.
{"formula": "Mg2MnSbO6", "space_group": "P1", "property": "spontaneous polarisation and its reversal", "method": {"name": "r²SCAN+U (U = 1.7 eV on Mn), by the Berry phase along a path from a relaxed non-polar structure, at 0 K", "program": "The DFT code, with our own scripts for that structure, the path, the branch and the barrier", "known_error": "In our tests on 22 ferroelectric phases, the polarisation at 0 K was typically 28% from the one measured at finite temperature and usually too high, by half or more in all five with barriers under 5 meV per atom. At worst it was 6.6 times the measured one in SrBi₂Ta₂O₉ and 3.5 times in Sn₂P₂S₆, or 1.9 and 2.3 times other published values, which we took up only after seeing those misses. No measurement tests the barrier or the field."}, "notes": ["The polarisation by this route is the change from the reference, a non-polar structure halfway to the reversed crystal, on the one branch that the Berry phase follows over 10 points of a path from there to the crystal, which are interpolated and not relaxed. It is the charge that this route carries, and one that moves other atoms, or turns whole molecules, can give another size or the opposite sign.", "The components add as vectors along the cell's oblique axes, and so aren't projections.", "The shifts of the crystal's sites run from the reference to the crystal, and are measured from the mean of the O atoms.", "References were sought only in the cell of the crystal's magnetic order. An antipolar order that needs a larger cell wasn't tried, and could lie far lower, even below the crystal.", "The values leave out spin–orbit coupling.", "The remaining notes are on the crystal's structure and ground state.", "In our tests on oxides, the gap in r²SCAN with a U missed measured ones by 0.5 eV on average, and was about as often too wide as too narrow.", "r²SCAN+U can choose the wrong magnetic order, or give one to a crystal that really has none."], "caution": "Some of these results are doubtful; see the notes after them.", "structure": {"cell": {"a": 5.055, "b": 5.168, "c": 5.387, "alpha": 62.7, "beta": 89.8, "gamma": 61.85}, "sites": [["Mg", "1a", 0, 0, 0], ["Mg", "1a", 0.489, 0.0121, 0.4915], ["Mn", "1a", 0.2791, 0.4364, 0.8679], ["Sb", "1a", 0.7853, 0.427, 0.3775], ["O", "1a", 0.0717, 0.2542, 0.1622], ["O", "1a", 0.1757, 0.2538, 0.6681], ["O", "1a", 0.4016, 0.5271, 0.1578], ["O", "1a", 0.5609, 0.5343, 0.6638], ["O", "1a", 0.6958, 0.8909, 0.1874], ["O", "1a", 0.8801, 0.9565, 0.654]], "relaxed_in": "r²SCAN+U (U = 1.7 eV on Mn)", "starting_structure": "a calculated one from the Alexandria database"}, "values": {"spontaneous_polarisation_μC_per_cm2": null, "switching_barrier_upper_bound_meV_per_atom": 83.2, "polar_well_depth_upper_bound_meV_per_atom": null, "ideal_switching_field_upper_bound_MV_per_cm": null, "polarisation_by_this_route_μC_per_cm2": 68.4, "its_components_along_the_axes_μC_per_cm2": {"a": -23.2, "b": 47.0, "c": -80.0}, "quanta_between_branches_μC_per_cm2": {"a": 76.3, "b": 78.0, "c": 81.3}, "shifts_along_the_polarisation_Å": {"Mg1": 0.17, "Mg2": 1.39, "Mn": 0.22, "Sb": 0.18, "O1": -0.08, "O2": 0.12, "O3": -0.09, "O4": 0.1, "O5": -0.11, "O6": 0.07}, "reference_band_gap_eV": 1.58, "reference_energy_above_the_crystal_meV_per_atom": null, "reference_structure": {"space_group": "P-1", "cell": {"a": 5.07, "b": 5.202, "c": 5.432, "alpha": 117.37, "beta": 90.14, "gamma": 117.61}, "sites": [["Mg", "2i", 0.2852, 0.5785, 0.8786], ["Mn", "1a", 0, 0, 0], ["Sb", "1f", 0.5, 0, 0.5], ["O", "2i", 0.1191, 0.8457, 0.2221], ["O", "2i", 0.268, 0.8908, 0.7699], ["O", "2i", 0.4006, 0.5356, 0.2472]]}}, "ground_state": {"method": "r²SCAN+U", "program": "dft", "energy_above_hull_meV_per_atom": 30, "magnetic_order": "antiferromagnetic"}, "notes_on_the_results": {"notes": ["The polarisation is given as this route's and not as the crystal's, since the crystal nearly has a centre of symmetry but for the order of its elements. The route takes ions to other sites, and the crystal's own distortion may give far less.", "Relaxed with its symmetry held, the reference came out 41.1 meV per atom above the crystal. It is given with its own axes, origin and order of sites.", "The path has a hump, 48% of the way from the crystal to the reference. It may be far smaller or absent on a better path, and another route could be easier. Without the hump, the barrier would be the reference's own height.", "The ideal field, which is too unsure to be given as a value, came out as at most 59.6 MV/cm, from the path's steepest slope of the energy against the polarisation, with the whole crystal turning over at once. Real crystals switch at far lower fields, by moving the walls between domains, if they don't break down first.", "The path has a gap at every point that was calculated.", "With a U this crystal's electrons have several states, which weren't searched again in the reference. That could therefore lie lower, so its energy, the well's depth and the field aren't given as values. Where a reference slides back into the crystal, it is relaxed again from a symmetric filling of the orbitals, which can leave it tens of meV per atom too high.", "The remaining notes are on the crystal's structure and ground state.", "Learned potentials relaxed some other structures of this formula and put them higher, and DFT didn't calculate them, so one may still be lower."]}, "run_times": {"this_property": ["r²SCAN+U relaxation (20 atoms, 60 k-points, spin-polarised, 9 steps): 23 s on 16 vCPUs (AMD EPYC).", "r²SCAN+U single point (20 atoms, 196 k-points, spin-polarised): 22 s on 16 vCPUs (AMD EPYC).", "r²SCAN+U single point with band energies, 2 runs (20 atoms, 196 k-points, spin-polarised): 25 s (bands at 22 k-points) and 33 s (bands at 134 k-points) on 16 vCPUs (AMD EPYC).", "r²SCAN+U single point with Berry-phase polarisation, 12 runs (20 atoms, 75 k-points, spin-polarised): 13 to 23 s each on 16 vCPUs (AMD EPYC), summing to 3.4 min.", "Together these used 82 vCPU-minutes."]}}